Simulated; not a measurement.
{"formula": "Pt6BBi2", "space_group": "C2/m", "property": "orbital make-up of the electronic states", "method": {"name": "r²SCAN, with Löwdin's projections of the states", "program": "our DFT code", "known_error": "In our tests on 61 crystals, our DFT code and VASP agreed within 0.05 eV on a centre and 1 point on a share nine times in ten, but another choice of orbitals often changes a share by 10 to 60% of itself, and typically moves a centre by 0.1 eV, or by 0.3 for an early metal's d and 0.7 for a metal's p."}, "notes": ["Our DFT code projects the states on free atoms' orbitals, made orthogonal by Löwdin's method, and our own script averages over energy, so counts and shares are approximate.", "A shell's centre is the mean energy of the middle 80% of its filled states, over all its element's atoms, and its marks are the means around their 10% and 90% points. Its count includes its share of the bonds, so a formally empty shell has one too.", "Energies are from the Fermi level, and states are counted down to −12 eV, or −17 for B 2p, Bi 6s and Bi 6p. A shell may have gaps between its marks, so its centre is a mean and needn't be a level. Weight in a distant band can pull a mark far out, and the centre too.", "Densities of states are of both spins, and are converged to about 5%, except beside narrow peaks and in dips. Those at the Fermi level are averaged over about 0.1 eV, so beside a steep edge they take in its tail.", "The rest of the states lies in shells that aren't named, such as most elements' outer s, or in no orbital, as between the atoms. Most metals' empty p shells aren't projected on, so their neighbours' counts and shares take in part of that weight.", "These states are calculated without spin–orbit coupling, which would split Bi 6p and Pt 5d."], "structure": {"cell": {"a": 9.786, "b": 5.646, "c": 5.817, "beta": 107.36}, "sites": [["Pt", "4i", 0.1146, 0, 0.7198], ["Pt", "8j", 0.1327, 0.2473, 0.2779], ["B", "2a", 0, 0, 0], ["Bi", "4i", 0.3646, 0, 0.169]], "relaxed_in": "r²SCAN", "starting_structure": "a calculated one from the Alexandria database"}, "values": {"filled_shells": {"Pt 5d": {"electrons_per_atom": 9.0, "centre_eV": -3.51, "lower_mark_eV": -5.9, "upper_mark_eV": -1.5}, "B 2p": {"electrons_per_atom": 2.4, "centre_eV": -5.39, "lower_mark_eV": -8.0, "upper_mark_eV": -1.4}, "Bi 6s": {"electrons_per_atom": 1.9, "centre_eV": -11.13, "lower_mark_eV": -13.1, "upper_mark_eV": -2.4}, "Bi 6p": {"electrons_per_atom": 2.8, "centre_eV": -4.9, "lower_mark_eV": -7.5, "upper_mark_eV": -1.3}}, "states_at_the_fermi_level_per_eV_per_atom": 0.42, "mean_states_per_eV_per_atom_in_ranges_from_the_fermi_level": {"−1.5 to 0 eV": 0.5, "−0.3 to 0 eV": 0.33, "0 to 0.3 eV": 0.62, "0 to 1.5 eV": 0.43}, "shares_at_the_fermi_level_percent": {"Pt 5d": 58, "Bi 6p": 21, "B 2p": 5, "Bi 6s": 3, "the rest": 12}, "states_at_the_fermi_level_per_eV_per_atom_of_its_element": {"Pt 5d": 0.36, "B 2p": 0.2, "Bi 6s": 0.065, "Bi 6p": 0.39}}, "ground_state": {"method": "r²SCAN", "program": "our DFT code", "energy_above_hull_meV_per_atom": 130, "magnetic_order": "none"}, "notes_on_the_results": {"notes": ["Within 1.5 eV of the Fermi level the density of states, per eV and atom and averaged over about 0.1 eV, is highest (1.24) at the lower end of that range. Within 1.5 eV of the Fermi level it is lowest (0.27) at the upper end of that range."]}, "run_times": {"this_property": ["Our DFT code, r²SCAN single point with density of states (9 atoms, 448 k-points, 2,352-point k-mesh for the density of states): 75 s on 16 vCPUs (Intel Xeon)."]}}